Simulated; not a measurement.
{"formula": "SrGa2Sb2O7", "space_group": "R32", "property": "relaxed structure and formation energy", "method": {"name": "r²SCAN", "program": "dft", "known_error": "On oxides and halides in our tests, it missed measured formation enthalpies by 0.07 eV per atom and volumes by 1% on average. Its competing phases and elements may have used any of our builds. Put on one zero, their energies agreed within 0.13 meV per atom in nine of ten, but about one magnetic run in fifty ended in another state."}, "notes": ["A learned potential took the relaxation's first steps, and DFT finished it. No distortion of lower symmetry was looked for, except any that an order of spins or orbitals brings, so the crystal may be unstable against one.", "The values with spin–orbit coupling rest on a further run, with no atom moved. All the others leave it out.", "The hull is built from a list of measured and predicted phases of these elements, in the same method. Most of those were relaxed by a learned potential and then loosely by DFT, which in a few left the potential's cell as it was.", "A label such as O1 counts that element's sites, in the structure's order.", "Our list of phases has no other structure of this formula, so none was compared.", "The gap in r²SCAN is typically 20 to 30% too narrow, by our tests."], "values": {"formation_energy_eV_per_atom": -2.014, "energy_above_hull_meV_per_atom": 32, "cohesive_energy_eV_per_atom": 4.72, "band_gap_eV": 3.63, "gap_is_direct": false, "least_direct_gap_eV": 3.79, "density_g_per_cm3": 4.77, "volume_Å3_per_atom": 16.91, "magnetic_order": "none", "formation_energy_with_spin_orbit_eV_per_atom": -2.009, "band_gap_with_spin_orbit_eV": 3.61, "least_direct_gap_with_spin_orbit_eV": 3.78, "dimensions_of_bonding": 3, "is_polar": false, "nearest_neighbours_Å": {"Ga–O": 1.8, "Sb–O": 1.97, "Sr–O": 2.58}, "neighbours": {"Sr": "6 O at 2.58 Å [SrO₆ trigonal prism]", "Ga": "4 O (1 at 1.80 and 3 at 1.85 Å) [GaO₄ tetrahedron]", "Sb": "3 O at 1.97 Å [SbO₃ trigonal pyramid]", "O1": "2 Ga at 1.80 Å (180° apart)", "O2": "1 Ga at 1.85 Å, 1 Sb at 1.97 Å (Ga–O–Sb 112°) and 1 Sr at 2.58 Å"}, "shortest_distances_of_other_pairs_Å": {"Ga–Sb": 3.16, "Ga–Ga": 3.59, "Sr–Ga": 3.82}, "lowest_mixture_of_other_formulas": [{"formula": "SrSb2O4", "space_group": "C2/m", "share_of_atoms": 0.583, "formation_energy_eV_per_atom": -2.017, "structure_is_by_analogy": true}, {"formula": "Ga2O3", "space_group": "C2/m", "share_of_atoms": 0.417, "formation_energy_eV_per_atom": -2.087, "structure_is_from": "the Materials Project"}], "energy_above_that_mixture_meV_per_atom": 32}, "structure": {"cell": {"a": 5.422, "c": 23.914}, "sites": [["Sr", "3a", 0, 0, 0], ["Ga", "6c", 0, 0, 0.4249], ["Sb", "6c", 0, 0, 0.2232], ["O", "3b", 0, 0, 0.5], ["O", "18f", 0.0102, 0.6267, 0.9343]], "relaxed_in": "r²SCAN", "before_relaxation": {"source": "a calculated one, made by putting other elements into a structure from the Materials Project or the Crystallography Open Database and relaxing it with the learned potential PET-OMat", "space_group": "R32", "cell": {"a": 5.481, "c": 24.387}, "sites": [["Sr", "3a", 0, 0, 0], ["Ga", "6c", 0, 0, 0.4255], ["Sb", "6c", 0, 0, 0.2238], ["O", "3b", 0, 0, 0.5], ["O", "18f", 0.0091, 0.6291, 0.9342]]}}, "notes_on_the_results": {"notes": ["Through its 6 O, Sr shares corners with 6 Ga and 6 Sb. Through its 4 O, Ga shares corners with 3 Sr, 1 Ga (Ga–O–Ga 180°) and 3 Sb. Through its 3 O, Sb shares corners with 3 Sr and 3 Ga.", "The formation energy is relative to fcc Sr (ferromagnetic in r²SCAN, unlike the real metal; the moments lower that metal by about 8 meV per Sr atom), α-Ga, rhombohedral Sb and O₂ molecules.", "No moments survive from a start with parallel spins.", "The band gap is indirect, from Γ to a point near k = (0.34, 0.34, 0). The least direct gap lies at a point near k = (0.3, 0.37, 0.4). Here k is in the reciprocal axes of the conventional cell."]}, "run_times": {"relaxation_and_ground_state": ["The learned potential PET-MAD, first guess at the structure, which DFT may not use (12 atoms): 8 s on 4 vCPUs (Intel Xeon).", "r²SCAN single point, 3 runs (12 atoms): from 8 s (32 k-points) to 25 s (196 k-points) on 4 vCPUs (AMD EPYC), summing to 43 s.", "r²SCAN relaxation (12 atoms, 49 k-points, 5 steps): 13 s on 4 vCPUs (AMD EPYC).", "r²SCAN single point with band energies, 3 runs (12 atoms, 49 k-points): from 14 s (bands at 36 k-points) to 21 s (bands at 26 k-points) on 4 vCPUs (AMD EPYC), summing to 55 s.", "r²SCAN+SOC single point with band energies (12 atoms, 32 k-points, bands at 11 k-points): 9 s on 16 vCPUs (AMD EPYC).", "Together these used 10 vCPU-minutes."]}}